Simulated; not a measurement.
{"formula": "Sr3GeBr2", "space_group": "Immm", "property": "relaxed structure and formation energy", "method": {"name": "r²SCAN+rVV10", "program": "dft", "known_error": "On compounds with a large volume per atom in our tests, it missed measured formation enthalpies by 0.06 eV per atom and volumes by 1.7% on average. Its competing phases and elements may have used any of our builds. Put on one zero, their energies agreed within 0.13 meV per atom in nine of ten, but about one magnetic run in fifty ended in another state."}, "notes": ["A learned potential took the relaxation's first steps, and DFT finished it. No distortion of lower symmetry was looked for, except any that an order of spins or orbitals brings, so the crystal may be unstable against one.", "The hull is built from a list of measured and predicted phases of these elements, in the same method. Most of those were relaxed by a learned potential and then loosely by DFT, which in a few left the potential's cell as it was.", "A label such as Sr1 counts that element's sites, in the structure's order.", "Our list of phases has no other structure of this formula, so none was compared."], "caution": "Some of these results are doubtful; see the notes after them.", "structure": {"cell": {"a": 4.597, "b": 6.265, "c": 13.865}, "sites": [["Sr", "2a", 0, 0, 0], ["Sr", "4i", 0, 0, 0.3549], ["Ge", "2d", 0.5, 0, 0.5], ["Br", "4j", 0.5, 0, 0.1774]], "relaxed_in": "r²SCAN+rVV10", "before_relaxation": {"source": "a calculated one, made by putting other elements into a structure from the Materials Project or the Crystallography Open Database and relaxing it with the learned potential PET-OMat", "space_group": "Immm", "cell": {"a": 4.664, "b": 6.324, "c": 14.363}, "sites": [["Sr", "2a", 0, 0, 0], ["Sr", "4i", 0, 0, 0.3591], ["Ge", "2d", 0.5, 0, 0.5], ["Br", "4j", 0.5, 0, 0.1772]]}}, "values": {"formation_energy_eV_per_atom": -1.558, "energy_above_hull_meV_per_atom": 0, "cohesive_energy_eV_per_atom": 3.7, "band_gap_eV": 0.17, "gap_is_direct": false, "least_direct_gap_eV": 0.31, "density_g_per_cm3": 4.12, "volume_Å3_per_atom": 33.28, "magnetic_order": "none", "dimensions_of_bonding": 3, "is_polar": false, "nearest_neighbours_Å": {"Sr–Ge": 3.05, "Sr–Br": 3.16}, "neighbours": {"Sr1": "2 Ge at 3.13 Å and 4 Br at 3.37 Å", "Sr2": "2 Ge at 3.05 Å and 4 Br (2 at 3.16 and 2 at 3.37 Å)", "Ge": "6 Sr (4 at 3.05 and 2 at 3.13 Å) [octahedron, angles 82 to 98°]", "Br": "6 Sr (2 at 3.16 and 4 at 3.37 Å) [BrSr₆ octahedron, angles 84 to 96°]"}, "lowest_mixture_of_other_formulas": [{"formula": "Sr4GeBr4", "space_group": "C2/m", "share_of_atoms": 0.75, "formation_energy_eV_per_atom": -1.84, "structure_is_from": "Alexandria"}, {"formula": "Sr2Ge", "space_group": "Pnma", "share_of_atoms": 0.25, "formation_energy_eV_per_atom": -0.665, "structure_is_from": "the Materials Project"}], "energy_above_that_mixture_meV_per_atom": -11}, "notes_on_the_results": {"notes": ["With a gap as narrow as this crystal's, r²SCAN+rVV10 can put the wrong valley lowest, as it does in Ge.", "Through its 4 Br, Sr1 shares edges with 4 Sr, and corners with 12 Sr (Sr–Br–Sr 84 to 180°). Through its 4 Br, Sr2 shares edges with 5 Sr, and corners with 10 Sr (Sr–Br–Sr 84 to 180°). That count leaves out Ge.", "The formation energy is relative to fcc Sr (ferromagnetic in r²SCAN+rVV10, unlike the real metal; the moments lower that metal by about 8 meV per Sr atom), diamond Ge and solid Br₂.", "The relaxed crystal is itself among the listed phases, one from OQMD.", "No moments survive from a start with parallel spins.", "The band gap is indirect, from Γ to the zone-boundary point k = (0, 0, 1). The least direct gap lies at the zone-boundary point k = (0, 0, 1). Here k is in the reciprocal axes of the conventional cell.", "In r²SCAN+rVV10, a gap as narrow as this crystal's is often half the real one, or less."]}, "run_times": {"relaxation_and_ground_state": ["The learned potential PET-MAD, first guess at the structure, which DFT may not use (6 atoms): 16 s on 4 vCPUs (AMD EPYC).", "r²SCAN+rVV10 single point, 4 runs (6 atoms): from 4 s (64 k-points, light settings) to 9 s (200 k-points) on 4 vCPUs (Intel Xeon), summing to 26 s.", "r²SCAN+rVV10 relaxation (6 atoms, 96 k-points, 5 steps): 7 s on 4 vCPUs (Intel Xeon 6975P-C).", "r²SCAN+rVV10 single point with band energies, 2 runs (6 atoms, 135 k-points): 6 s (bands at 9 k-points) and 11 s (bands at 110 k-points) on 4 vCPUs (Intel Xeon 6975P-C).", "Together these used 4.4 vCPU-minutes."]}}